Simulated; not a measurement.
{"formula": "V2Ni3Rh4", "space_group": "C2/m", "property": "magnetocrystalline anisotropy and orbital moments", "method": {"name": "r²SCAN with spin–orbit coupling, in the projected form, by second variation, summed by tetrahedra, without the spins' canting", "program": "dft", "known_error": "On 20 ferromagnetic metals in our tests, given their measured structures and orders, it had the measured easy direction for 16 and the anisotropy constant within a factor of two for 10, but another order can reverse its sign. r²SCAN has no unique form for spins that can tilt. On 60 random magnets with small cells, in the DFT code but with smearing, older PAW data and coarser k-meshes, the spin–orbit part in its multicollinear form, which we trust less, differed from the projected form's by a median of 21%, and had the other sign for 6."}, "notes": ["The anisotropy is for 0 K, and includes the dipolar energy. We haven't tested the orbital moments against measurements."], "caution": "Some of these results are doubtful; see the notes after them.", "structure": {"cell": {"a": 8.03, "b": 3.747, "c": 7.765, "beta": 105.23}, "sites": [["V", "4i", 0.3304, 0, 0.7814], ["Ni", "2a", 0, 0, 0], ["Ni", "4i", 0.3348, 0, 0.4539], ["Rh", "4i", 0.0068, 0, 0.3363], ["Rh", "4i", 0.3357, 0, 0.1135]], "relaxed_in": "r²SCAN", "starting_structure": "a calculated one from the Alexandria database"}, "values": {"anisotropy_constant_MJ_per_m3": 0.14, "anisotropy_energy_meV_per_magnetic_atom": 0.02, "easy_axis": "[0.55 0 1]", "hard_axis": "[1 0 −0.37]", "direction_is_clear_of_the_k_point_error": true, "spin_magnetisation_T": 0.15, "orbital_moments_μB": {"spins along [0.55 0 1]": {"V": -0.006, "Ni1": 0.04, "Ni2": 0.047, "Rh1": 0.019, "Rh2": 0.015}, "spins along b": {"V": -0.008, "Ni1": 0.038, "Ni2": 0.038, "Rh1": 0.017, "Rh2": 0.015}}}, "ground_state": {"method": "r²SCAN", "program": "dft", "energy_above_hull_meV_per_atom": 59, "magnetic_order": "ferrimagnetic"}, "notes_on_the_results": {"notes": ["In the calculated order, spins are parallel out to 2.53 Å, and opposed in all of the Ni2–V pairs at 2.55 Å and in none of the Ni2–Ni2 pairs at 2.56 Å. An element's sites are numbered as they come in the structure. The real crystal's pattern can be another.", "Spin–orbit coupling is added to the collinear state by second variation. In r²SCAN the spin moments within atomic spheres are V −0.42, Ni1 0.52, Ni2 0.56, Rh1 0.24, Rh2 0.21 μB. The magnetic atoms are taken to be those of V, Ni1 and Ni2.", "The easiest direction is [0.55 0 1]. Spins along b cost 0.0198 meV per magnetic atom more, and along [1 0 −0.37], the hardest, 0.0404. The barrier between the first two is K = 0.141 MJ/m³, to within about 0.027 from the k-points and how they are summed.", "In meV per magnetic atom, the energy along b less that along [0.55 0 1] is made of +0.0177 from spin–orbit coupling in second variation with smearing, +0.0029 from removing the smearing and −0.0008 from the dipolar fields between the atoms (without a sample's shape). Half the change in each element's spin–orbit energy is V −0.0006, Ni −0.0417, Rh +0.0601. That splits what two elements cause together equally between them, and would add up to the first part if second order were exact.", "Orbital moments are means over a site's atoms, projected on orthogonalised (Löwdin) atomic orbitals, in second variation, and positive where parallel to the atom's spin.", "The anisotropy field 2|K|/M would be 2.39 T and the hardness 2.84, but no field, magnetic hardness or energy product is given as a value where μ₀M is under 0.2 T.", "The elements' parts nearly cancel, so second variation may be far off a self-consistent result.", "The dipolar part is summed over the spin density of the run without spin–orbit coupling. It leaves out each atom's field on itself, taking an atom to be all the points that lie nearest to it.", "In its projected form, r²SCAN sees the spin density only along the direction that is being tested, so a tilt of the spins away from that direction has no exchange field. Symmetry lets the spins cant when they lie along some of these directions. The projected form leaves out the energy of that canting, which can exceed the whole anisotropy, and reverse its sign.", "The finest k-mesh has 3,240 points. The directions' energies are summed on it by tetrahedra, which have no smearing but converge more slowly with the k-mesh. The density, the spin and orbital moments and the elements' shares have a Gaussian smearing of 0.1 eV. The PAW data and the cutoff, of 528 eV, are the defaults of the DFT code.", "The remaining notes are on the crystal's structure and ground state.", "DFT often gives a metal weak moments that the real one lacks, so this one's may not be real."]}, "run_times": {"this_property": ["r²SCAN single point (9 atoms, 405 k-points, spin-polarised): 21 s on 8 vCPUs (Intel Xeon).", "NumPy and SciPy, dipolar sum over the spin density: 3 s on 8 vCPUs (Intel Xeon).", "r²SCAN single point with force-theorem magnetic anisotropy, continued from the converged state (9 atoms, 405 k-points, 3,240-point k-mesh for the non-self-consistent bands, spin-polarised): 4.5 min on 8 vCPUs (Intel Xeon).", "Together these used 39 vCPU-minutes."]}}